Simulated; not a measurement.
{"formula": "Cs2CoTeO6", "space_group": "C2/m", "property": "effective masses", "method": {"name": "r²SCAN+U without spin–orbit coupling or phonons, as the bare bands' conductivity masses, averaged over each edge's carriers at 300 K", "program": "The DFT code and BoltzTraP2 26.3.1"}, "notes": ["A carrier's mass is the harmonic mean over directions.", "The distance to the next band is the least at one k-point, among the states within 0.1 eV of the edge.", "A density-of-states mass is that of one band with both spins which would hold as many carriers.", "Spin–orbit coupling on its heavy atoms can change the masses markedly.", "The moments are held in their order, which a real crystal may have lost at 300 K. Another order, even of nearly the same energy, can halve or double a heavy mass.", "Values are capped at 50 mₑ. A heavier mass is only rough, and the interpolation's noise can make it far too light.", "These masses can depend strongly on the U, and with the same U two codes differed by a quarter in one of our tests. Real carriers in such a crystal may hop as small polarons, which are left out.", "Coordinates of k are in the reciprocal axes of the conventional cell.", "The remaining notes are on the crystal's structure and ground state.", "In our tests on oxides, the gap in r²SCAN with a U missed measured ones by 0.5 eV on average, and was about as often too wide as too narrow.", "r²SCAN+U can choose the wrong magnetic order, or give one to a crystal that really has none.", "With a U, an order of the d orbitals can distort a crystal far more than it really does."], "caution": "Some of these results are doubtful; see the notes after them.", "structure": {"cell": {"a": 11.197, "b": 6.448, "c": 5.097, "beta": 90.1}, "sites": [["Cs", "4i", 0.3327, 0, 0.7993], ["Co", "2a", 0, 0, 0], ["Te", "2c", 0, 0, 0.5], ["O", "4i", 0.1298, 0, 0.2517], ["O", "8j", 0.0639, 0.1938, 0.758]], "relaxed_in": "r²SCAN+U (U = 2.3 eV on Co)", "starting_structure": "a calculated one from the Alexandria database"}, "values": {"electron_mass_mₑ": 8.2, "electron_masses_by_direction_mₑ": {"along c": 2.9, "along a": "over 50", "along b": "over 50"}, "electron_density_of_states_mass_mₑ": 8.3, "effective_density_of_conduction_states_at_300_K_per_cm3": 6e+20, "conduction_bottom_at": "zone-boundary point k = (1, 0, −0.5)", "distance_to_the_next_conduction_band_of_its_spin_eV": 0.05, "distance_to_the_conduction_bottom_of_the_other_spin_eV": 0.06, "hole_mass_mₑ": 7.1, "hole_masses_by_direction_mₑ": {"along c": 2.9, "along a": 24, "along b": 28}, "hole_density_of_states_mass_mₑ": 5.5, "effective_density_of_valence_states_at_300_K_per_cm3": 3.2e+20, "valence_top_at": "Γ", "distance_to_the_next_valence_band_of_its_spin_eV": 0.33, "distance_to_the_valence_top_of_the_other_spin_eV": 0.05}, "ground_state": {"method": "r²SCAN+U", "program": "dft", "energy_above_hull_meV_per_atom": 41, "magnetic_order": "ferromagnetic", "kind_of_order_is_decided_in_this_method": false}, "notes_on_the_results": {"notes": ["Electrons, whose edge lies at the zone-boundary point k = (1, 0, −0.5): 2.88 mₑ along c, 80 along a and 210 along b, with a harmonic mean of 8.22. Their density-of-states mass, that of one band with both spins which would hold as many carriers as all their valleys do, is 8.27 mₑ. At the edge's own wavevector, the next band of its spin lies 0.96 eV higher. Among the states within 0.1 eV of the edge, that vertical distance falls to about 0.05 eV. The other spin's edge lies about 0.06 eV higher.", "The gap of these bands, 1.71 eV, is well under HSE06's, 2.90, but HSE06 can overstate the gaps of such compounds, so either may be the nearer.", "The remaining notes are on the crystal's structure and ground state.", "The crystal's structure is within 0.1 Å of space group P-3m1.", "The crystal's relaxation began in space group P-3m1 with 10 atoms in the primitive cell, and didn't keep that symmetry.", "The magnetic order is undecided, since the lowest states are too close to rank with confidence."], "on_the_method": {"known_error": "We have no test on magnets or on bands as narrow as its electrons' and holes', whose masses depend strongly on the functional and the U, and whose real carriers often hop as small polarons."}}, "run_times": {"this_property": ["r²SCAN+U single point with band energies, 4 runs (10 atoms, 216 k-points, spin-polarised): from 20 s (bands at 320 k-points) to 42 s (bands at 305 k-points) on 16 vCPUs (Intel Xeon), summing to 2.0 min.", "BoltzTraP2, band interpolation and Boltzmann transport (10 atoms, 8 bands, 351 irreducible k-points): 6 s on 4 vCPUs (AMD EPYC).", "Together these used 32 vCPU-minutes."]}}